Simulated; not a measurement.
{"formula": "Tl2Sn2S3", "space_group": "C2/c", "property": "lattice thermal conductivity", "of": {"temperature_K": 300}, "method": {"name": "the phonons' Boltzmann equation with three-phonon, four-phonon and isotope scattering, and wave-like tunnelling between branches, on forces from r²SCAN+rVV10", "program": "The DFT code, phono3py 4.13 and FourPhonon 1.3, with our own scripts for the force constants", "known_error": "In our tests near 300 K, some in PBEsol, crystals that were too anharmonic for this method or had imaginary modes came out at 0.3 to 4 times the measured value."}, "notes": ["The crystal is taken as perfectly ordered, and any mixing of its elements on one kind of site, as in a solid solution, would usually lower the conductivity, and greatly if their masses differ widely.", "An element's sites are numbered in the order in which the structure lists them.", "Wavevectors q are in the reciprocal axes of the conventional cell.", "The vibrations are calculated without spin–orbit coupling, which can shift them with such heavy atoms.", "The remaining notes are on the crystal's structure and ground state.", "Without spin–orbit coupling, a narrow gap in r²SCAN+rVV10 of a compound of Sb, Te, Hg or Tl can be too wide as well as too narrow."], "caution": "Some of these results are doubtful; see the notes after them.", "values": {"conductivity_W_per_m_K": null}, "structure": {"cell": {"a": 14.218, "b": 7.952, "c": 7.044, "beta": 106.02}, "sites": [["Tl", "8f", 0.1181, 0.1061, 0.015], ["Sn", "8f", 0.1202, 0.369, 0.4569], ["S", "4e", 0, 0.5877, 0.25], ["S", "8f", 0.2262, 0.4186, 0.1874]], "relaxed_in": "r²SCAN+rVV10", "starting_structure": "a calculated one from the Materials Project"}, "ground_state": {"method": "r²SCAN+rVV10", "program": "dft", "energy_above_hull_meV_per_atom": 0, "magnetic_order": "none"}, "notes_on_the_results": {"notes": ["The conductivity isn't settled, since at 300 K the calculated widths of its phonons are on average 9.7% of their frequencies, and we trust this perturbation theory only up to 8%. Without four-phonon scattering, whose calculated rates are unsure once they are so high, the mean width would be 6.0%. The fitted force constants give no imaginary phonon.", "The solution itself came to 0.48 W/(m K), as a mean over directions. That and the figures below may be far off, and count as no values. In our tests, crystals that were too anharmonic mostly came out at 0.4 to 0.9 times their measured conductivities, but CuI at 4 times. The force constants were fitted to the forces in 100 randomly displaced supercells, with Born charges found by perturbation theory with r²SCAN.", "By direction, the solution came to 0.47 W/(m K) along a, 0.34 along b and 0.65 along c, and its principal values are 0.34, 0.44 and 0.65. The lowest lies along b.", "The heat capacity is 1.45 MJ/(m³ K). In displacements as large as classical thermal motion's, the cubic forces are 23% of the harmonic ones. The strongest bonds set that figure, which says little of a loosely held atom. Over all the modes, most of which carry little heat, the phonons' widths are on average 9.7% of their frequencies, and would be 6.0% without four-phonon scattering. Four-phonon collisions make 27% of the scattering of those that carry the heat.", "Half of the heat is carried by phonons below 20 cm⁻¹, and nine tenths below 158, in a spectrum that reaches 298. Half is carried by free paths of over 8.0 nm, in modes that hold 0.85% of the heat capacity. Half is carried by phonons that are faster than 1.3 km/s, and half by those that live longer than 6.6 ps. These medians follow whichever modes still carry the heat, so more scattering can raise them.", "By frequency, in steps of 25 cm⁻¹ from zero, the shares of the heat are 63, 13, 6, 4, 1, 2, 2, 0, 2 and 3%, with 4% above 250. By branch, counted from the lowest at each wavevector, the first 6 carry 22, 26, 22, 1, 1 and 1%, and the other 36 together 28%.", "These are the 8 modes with the largest shares of the heat on this mesh of 630 wavevectors, each with its number of equivalent wavevectors, its frequency, speed and lifetime, and their joint share: branch 3 at q = (0, 1/7, 0), ×2, 14 cm⁻¹, 2.3 km/s, 27 ps, 3.5%; branch 3 at q = (1/5, 0, 0), ×2, 12 cm⁻¹, 2.3 km/s, 32 ps, 3.2%; branch 3 at q = (0, 0, 1/9), ×2, 14 cm⁻¹, 2.5 km/s, 18 ps, 2.3%; branch 3 at q = (0, 1/7, 1/9), ×4, 20 cm⁻¹, 2.3 km/s, 11 ps, 2.1%; branch 3 at q = (1/5, 1/7, 0), ×4, 18 cm⁻¹, 2.2 km/s, 10 ps, 2.0%; branch 2 at q = (1/5, 0, −1/9), ×2, 9 cm⁻¹, 1.3 km/s, 53 ps, 1.9%; branch 1 at q = (1/5, 1/7, 0), ×4, 9 cm⁻¹, 1.6 km/s, 19 ps, 1.8%; branch 2 at q = (1/5, 1/7, 0), ×4, 9 cm⁻¹, 1.3 km/s, 30 ps, 1.8%. The modes nearest Γ also stand for the longer waves that the mesh misses, so their shares, and those of the lowest frequencies, depend on the mesh. The four-phonon rates are sampled at random, so the lifetime and share of a mode that is scattered mostly that way can be far off.", "It would be 29% higher without four-phonon scattering, the same with one isotope of each element, and the same by relaxation times, which treat every collision as resisting the flow. Tunnelling between modes gives 39% of it, or 0.18 W/(m K), which is left out of the shares of the heat above. Our own correction for the longest sound waves, which phono3py's mesh samples poorly, gives 8% of the conductivity. In grains of 100 nm, whose walls scatter every phonon, it is 0.43 W/(m K), or 90% as much. That includes 0.18 W/(m K) of tunnelling, which was calculated again with the walls' scattering added to the modes' widths. Of the heat in those grains, tunnelling aside, half is carried below 22 cm⁻¹ and nine tenths below 200, and the lowest three branches carry 65%. With tunnelling, the conductivity within such a grain is 0.43 W/(m K) along a, 0.30 along b and 0.61 along c. Tunnelling isn't calculated again for the mean values without four-phonon scattering and with one isotope of each element, but is held at 0.18 W/(m K).", "By the fitted force constants, the lowest optical mode at Γ is 30 cm⁻¹, with 63% of its kinetic energy on Tl, 20% on S (14% on S1) and 16% on Sn; and the lowest mode of the waves that double the cell, at q = (1/2, 1/2, 0), is 19 cm⁻¹, moving the atoms mostly along c, with 60% of its kinetic energy on Tl, 29% on Sn and 11% on S. Under 40 cm⁻¹ the fit can be off by tens of cm⁻¹, and can hide a weak instability. A mode can be low because its atoms are heavy, so these shares needn't show which atom is held most loosely.", "At 300 K its phonons are strongly damped. Heat then also shifts their frequencies, which is left out, and can change the value by a third or more.", "A separate calculation of its harmonic spectrum, by frozen waves, found no imaginary mode at its own wavevectors."]}, "run_times": {"this_property": ["Drawing of randomly displaced supercells: 1 s on 4 vCPUs (AMD EPYC).", "r²SCAN+rVV10 single point, 104 runs: from 6 s (42 atoms, 4 k-points) to 33 s (70 atoms, 12 k-points) on 16 vCPUs, summing to 27 min.", "r²SCAN DFPT permittivity and Born charges with their ground state (14 atoms, 72 k-points, 252-point k-mesh for the density and further k-points of its own for the field's response): 2.4 min on 16 vCPUs (AMD EPYC).", "phono3py and FourPhonon, phonon Boltzmann transport with three-phonon scattering and randomly sampled four-phonon processes, after a fit of force constants to given forces (14 atoms, 630 three-phonon q-points): 6.2 min on 16 vCPUs (AMD EPYC).", "Together these used 9.4 vCPU-hours."]}}